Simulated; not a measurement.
{"formula": "Rb2Mn(SeO4)2·6H2O", "space_group": "P2_1/c", "property": "electric field gradients and quadrupole couplings", "method": {"name": "r²SCAN+U (U = 1.7 eV on Mn)", "program": "dft", "known_error": "In our tests on 74 crystals, none a known magnet or with a U, 83 quadrupole couplings lay typically 10% from the measured ones, but small ones can be far off, and in four salts with nearly degenerate d orbitals Fe's Mössbauer splittings were mostly 1.6 to 3 times too large."}, "notes": ["The gradients are for atoms at rest. Vzz is the tensor's principal value of largest size. A coupling is the size of eQVzz/h, for the isotope's tabulated quadrupole moment Q (Stone, IAEA, INDC(NDS)-0833, 2021). A site's number counts its element's sites in the structure's order.", "The gradients are those of the magnetic state, whose order, uneven filling of the orbitals or slight distortion can give a site a gradient or an asymmetry that the structure's symmetry forbids. Where it makes a site's atoms differ, the largest is given. An NQR line leaves out the hyperfine field of that order, which would split it.", "Our tests had no ²H. Where water or a CH₃, NH₃ or NH₄ group turns, a measured coupling is an average, and can be far smaller.", "The remaining notes are on the crystal's structure and ground state.", "In our tests on oxides of divalent Mn or Ni, the gap in r²SCAN with a U was mostly too narrow, by up to 1.8 eV.", "r²SCAN+U can choose the wrong magnetic order, or give one to a crystal that really has none."], "caution": "Some of these results are doubtful; see the notes after them.", "values": {"sites": {"Rb": {"Vzz_1e21_V_per_m2": 1.82, "asymmetry": 0.65, "isotope": "87Rb", "quadrupole_coupling_size_MHz": 5.88, "highest_NQR_line_MHz": 3.14}, "Mn": {"Vzz_1e21_V_per_m2": -2.88, "asymmetry": 0.39, "Vzz_axis": "towards a neighbouring O", "isotope": "55Mn", "quadrupole_coupling_size_MHz": 23.0, "highest_NQR_line_MHz": 6.71}, "H1": {"Vzz_1e21_V_per_m2": 3.27, "asymmetry": 0.11, "isotope": "2H", "quadrupole_coupling_size_MHz": 0.226, "highest_NQR_line_MHz": 0.176}, "H2": {"Vzz_1e21_V_per_m2": 3.13, "asymmetry": 0.12, "isotope": "2H", "quadrupole_coupling_size_MHz": 0.216, "highest_NQR_line_MHz": 0.169}, "H3": {"Vzz_1e21_V_per_m2": 3.47, "asymmetry": 0.11, "isotope": "2H", "quadrupole_coupling_size_MHz": 0.24, "highest_NQR_line_MHz": 0.186}, "H4": {"Vzz_1e21_V_per_m2": 3.29, "asymmetry": 0.12, "isotope": "2H", "quadrupole_coupling_size_MHz": 0.227, "highest_NQR_line_MHz": 0.177}, "H5": {"Vzz_1e21_V_per_m2": 3.21, "asymmetry": 0.13, "isotope": "2H", "quadrupole_coupling_size_MHz": 0.222, "highest_NQR_line_MHz": 0.174}, "H6": {"Vzz_1e21_V_per_m2": 3.33, "asymmetry": 0.13, "isotope": "2H", "quadrupole_coupling_size_MHz": 0.23, "highest_NQR_line_MHz": 0.18}, "Se": {"Vzz_1e21_V_per_m2": -1.56, "asymmetry": 0.65}, "O1": {"Vzz_1e21_V_per_m2": -12.4, "asymmetry": 0.81, "isotope": "17O", "quadrupole_coupling_size_MHz": 7.67, "highest_NQR_line_MHz": 2.09}, "O2": {"Vzz_1e21_V_per_m2": 17.0, "asymmetry": 0.08, "isotope": "17O", "quadrupole_coupling_size_MHz": 10.5, "highest_NQR_line_MHz": 3.16}, "O3": {"Vzz_1e21_V_per_m2": -12.7, "asymmetry": 0.83, "isotope": "17O", "quadrupole_coupling_size_MHz": 7.87, "highest_NQR_line_MHz": 2.14}, "O4": {"Vzz_1e21_V_per_m2": 17.3, "asymmetry": 0.07, "isotope": "17O", "quadrupole_coupling_size_MHz": 10.7, "highest_NQR_line_MHz": 3.2}, "O5": {"Vzz_1e21_V_per_m2": -13.0, "asymmetry": 0.71, "isotope": "17O", "quadrupole_coupling_size_MHz": 8.05, "highest_NQR_line_MHz": 2.23}, "O6": {"Vzz_1e21_V_per_m2": 16.9, "asymmetry": 0.09, "isotope": "17O", "quadrupole_coupling_size_MHz": 10.5, "highest_NQR_line_MHz": 3.13}, "O7": {"Vzz_1e21_V_per_m2": 16.9, "asymmetry": 0.07, "isotope": "17O", "quadrupole_coupling_size_MHz": 10.5, "highest_NQR_line_MHz": 3.13}}}, "structure": {"cell": {"a": 6.392, "b": 12.702, "c": 9.399, "beta": 104.88}, "sites": [["Rb", "4e", 0.3427, 0.156, 0.6361], ["Mn", "2a", 0, 0, 0], ["H", "4e", 0.0082, 0.6884, 0.6518], ["H", "4e", 0.0749, 0.5996, 0.7718], ["H", "4e", 0.0994, 0.1265, 0.2492], ["H", "4e", 0.3203, 0.0908, 0.2167], ["H", "4e", 0.3347, 0.643, 0.5244], ["H", "4e", 0.345, 0.5615, 0.4014], ["Se", "4e", 0.2713, 0.6357, 0.093], ["O", "4e", 0.0217, 0.1151, 0.826], ["O", "4e", 0.0397, 0.678, 0.12], ["O", "4e", 0.1706, 0.1126, 0.1704], ["O", "4e", 0.2293, 0.5661, 0.9411], ["O", "4e", 0.3017, 0.5695, 0.4938], ["O", "4e", 0.3997, 0.5605, 0.2315], ["O", "4e", 0.4294, 0.7368, 0.0847]], "relaxed_in": "r²SCAN+U (U = 1.7 eV on Mn)", "starting_structure": "a measured one from the Crystallography Open Database"}, "ground_state": {"method": "r²SCAN+U", "program": "dft", "energy_above_hull_meV_per_atom": 0, "magnetic_order": "ferromagnetic", "kind_of_order_is_decided_in_this_method": false}, "notes_on_the_results": {"notes": ["By Löwdin's projections, Mn's d orbitals hold 5.19 electrons, and dxy + dx²−y² − (dxz + dyz)/2 − dz² is −0.01, with z along the axis of Vzz. These counts move charge from anions to cations, so they compare only between sites with like neighbours, and to about 0.03 electron. A positive imbalance makes Vzz more positive, but uneven p orbitals, which aren't counted, often outweigh it.", "Where the asymmetry is near 1, Vzz's sign and axis say little.", "The remaining notes are on the crystal's structure and ground state.", "The magnetic order is undecided, since the lowest states are too close to rank with confidence."]}, "run_times": {"this_property": ["r²SCAN+U single point with electric field gradients (62 atoms, 48 k-points, spin-polarised): 66 s on 16 vCPUs (AMD EPYC).", "r²SCAN+U single point (62 atoms, 48 k-points, spin-polarised): 83 s on 16 vCPUs (AMD EPYC).", "Together these used 40 vCPU-minutes."]}}